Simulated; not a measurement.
{"formula": "BaAs3", "space_group": "P2_1/c", "property": "effective masses", "method": {"name": "r²SCAN+rVV10 without spin–orbit coupling or phonons, as the bare bands' conductivity masses, averaged over each edge's carriers at 300 K", "program": "The DFT code and BoltzTraP2 26.3.1", "known_error": "In our tests against HSE06 with spin–orbit coupling, r²SCAN's mean masses were 8% off for the electrons of 12 semiconductors and 13% off for the holes of nine, which were mostly too light."}, "notes": ["A carrier's mass is the harmonic mean over directions.", "The distance to the next band is the least at one k-point, among the states within 0.1 eV of the edge.", "Coordinates of k are in the reciprocal axes of the conventional cell.", "The remaining notes are on the crystal's structure and ground state.", "The gap in r²SCAN+rVV10 is typically 20 to 30% too narrow, by our tests."], "caution": "Some of these results are doubtful; see the notes after them.", "values": {"electron_mass_mₑ": 0.72, "electron_masses_by_direction_mₑ": {"at 17° from a": 0.37, "at 17° from the normal to the ab plane": 0.91, "along b": 2.6}, "electron_density_of_states_mass_mₑ": 1.4, "effective_density_of_conduction_states_at_300_K_per_cm3": 4.3e+19, "conduction_bottom_at": "near k = (0.47, 0.06, −0.54)", "distance_to_the_next_conduction_band_eV": 0.0, "hole_mass_mₑ": 1.1, "hole_masses_by_direction_mₑ": {"at 6° from the normal to the bc plane": 0.88, "along b": 1.1, "at 6° from c": 1.7}, "hole_density_of_states_mass_mₑ": 3.2, "effective_density_of_valence_states_at_300_K_per_cm3": 1.5e+20, "valence_top_at": "near k = (0.07, 0.01, 0.24)", "distance_to_the_next_valence_band_eV": 0.0}, "structure": {"cell": {"a": 6.703, "b": 7.969, "c": 8.816, "beta": 104.5}, "sites": [["Ba", "4e", 0.1898, 0.0979, 0.3006], ["As", "4e", 0.1668, 0.7302, 0.5351], ["As", "4e", 0.3059, 0.5244, 0.1872], ["As", "4e", 0.465, 0.6418, 0.4449]], "relaxed_in": "r²SCAN+rVV10", "starting_structure": "a guess, made by putting other elements into another crystal's structure, and relaxing or resizing it with learned potentials"}, "ground_state": {"method": "r²SCAN+rVV10", "program": "dft", "energy_above_hull_meV_per_atom": 27, "magnetic_order": "none"}, "notes_on_the_results": {"notes": ["HSE06 puts the valence top near k = (0.49, 0.39, 0.03), so the holes' masses may differ from these.", "The remaining notes are on the crystal's structure and ground state.", "The crystal lies 27 meV per atom above another structure of this formula, one from the Materials Project in space group C2/m."]}, "run_times": {"this_property": ["r²SCAN+rVV10 single point with band energies, 6 runs (16 atoms, 24 k-points): from 11 s (bands at 42 k-points) to 45 s (bands at 320 k-points) on 16 vCPUs (AMD EPYC), summing to 3.0 min.", "r²SCAN+rVV10 single point with band energies (16 atoms, 24 k-points, bands at 2 k-points): 14 s on 4 vCPUs (AMD EPYC).", "BoltzTraP2, band interpolation and Boltzmann transport (16 atoms, 8 bands, 785 irreducible k-points): 19 s on 4 vCPUs (AMD EPYC).", "Together these used 50 vCPU-minutes."]}}